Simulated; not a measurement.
{"formula": "Ag2CrF5", "space_group": "Immm", "property": "phonon spectrum", "method": {"name": "harmonic phonons by finite displacements in r²SCAN+U", "program": "The DFT code for the forces and phonopy 4.13 for the interpolation, with our own scripts for the force constants and sums", "known_error": "In our tests of r²SCAN on magnetic insulators, mostly with a U, the highest optical frequency at Γ, without any longitudinal shift, was typically 1% from the measured one and at worst 35% (17 crystals), and the entropy, which lacks the spins' part, up to 22% too low (4)."}, "notes": ["The force constants are from frozen waves at 6 distinct wavevectors, on a superlattice that is at least 7 Å across.", "Its magnetic state has less symmetry than its space group, as has any distortion that comes with it, which can split modes, and where it makes two kinds of one named point, the softer is listed.", "On a superlattice under 10 Å across the displacements may be off by 5% or more, since it has few of the long waves on which they rest.", "The sums over the modes are given whether or not the crystal survives to each temperature, and leave out anharmonicity, thermal expansion and the spins' part.", "An instability between the calculated wavevectors could be missed, as could a weak one to a uniform strain.", "The Debye temperature is that of a Debye spectrum with the same mean frequency, and can lie far from the usual one, which rests on the sound waves.", "The dispersion's lines are in the reciprocal axes of the conventional cell, and run from Γ up to the wave that doubles the primitive cell. A point with * is interpolated, which is least sure for the lowest branches, and can make a real mode imaginary. On a superlattice under 10 Å across, a low mode with * can be off by half or more, as one was in our test of HfVGe. The moments make some equivalent directions unlike. Each line is only one of those, and its indices don't say which. Here the interpolation may well make the lowest modes too soft. Without the LO–TO splitting, its longitudinal modes may be too low at ζ = 0, and any interpolated point is less sure.", "Wavevectors q are in the reciprocal axes of the conventional cell.", "The remaining notes are on the crystal's structure and ground state.", "In our tests on five chlorides and bromides, the gap in r²SCAN with a U was up to 1.5 eV too narrow. We have tested no fluoride, whose gap may be several eV too narrow.", "r²SCAN+U can choose the wrong magnetic order, or give one to a crystal that really has none."], "caution": "Some of these results are doubtful; see the notes after them.", "values": {"has_imaginary_modes": false, "highest_frequency_cm-1": 617, "optical_frequencies_at_gamma_cm-1": [75, 85, 93, 97, 120, 122, 142, 178, 184, 199, 211, 246, 266, 267, 289, 300, 440, 503, 518, 518, 541], "frequencies_at_zone_boundary_cm-1": {"q = (1/2, 0, 1/2)": [20, 61, 69, 78, 78, 106, 107, 121, 126, 126, 143, 234, 257, 259, 259, 268, 291, 294, 425, 428, 479, 503, 533, 617], "q = (1/2, 1/2, 0)": [26, 49, 65, 91, 91, 95, 98, 123, 135, 159, 195, 230, 238, 246, 261, 269, 272, 305, 420, 452, 463, 506, 532, 616], "q = (0, 0, 1)": [37, 42, 43, 57, 64, 99, 116, 124, 128, 148, 165, 195, 198, 207, 230, 272, 290, 297, 299, 426, 516, 521, 541, 578], "q = (0, 1/2, 1/2)": [59, 59, 68, 69, 75, 79, 106, 114, 130, 142, 174, 201, 211, 239, 247, 253, 268, 279, 290, 458, 508, 511, 541, 582]}, "dispersion_cm-1": {"(ζ, 0, 0)": {"ζ = 0": [0, 0, 0, 75, 85, 93, 97, 120, 122, 142, 178, 184, 199, 211, 246, 266, 267, 289, 300, 440, 503, 518, 518, 541], "ζ = 1/4*": [37, 43, 72, 79, 84, 86, 101, 106, 120, 166, 173, 217, 218, 224, 266, 266, 271, 294, 356, 434, 497, 501, 519, 584], "ζ = 1/2*": [10, 48, 67, 88, 92, 97, 107, 112, 126, 129, 148, 245, 246, 247, 270, 270, 284, 299, 426, 429, 480, 503, 533, 617], "ζ = 3/4*": [37, 48, 59, 65, 83, 89, 108, 113, 125, 154, 184, 224, 224, 236, 242, 264, 289, 297, 361, 424, 494, 514, 562, 584], "ζ = 1": [37, 42, 43, 57, 64, 99, 116, 124, 128, 148, 165, 195, 198, 207, 230, 272, 290, 297, 299, 426, 516, 521, 541, 578]}, "(0, ζ, 0)": {"ζ = 0": [0, 0, 0, 75, 85, 93, 97, 120, 122, 142, 178, 184, 199, 211, 246, 266, 267, 289, 300, 440, 503, 518, 518, 541], "ζ = 1/4*": [13, 28, 63, 76, 82, 93, 107, 110, 127, 130, 178, 206, 208, 211, 248, 254, 275, 280, 294, 452, 498, 511, 541, 551], "ζ = 1/2*": [33, 63, 74, 75, 81, 84, 104, 108, 129, 146, 175, 201, 211, 238, 248, 251, 268, 283, 287, 452, 510, 526, 541, 573], "ζ = 3/4*": [41, 50, 68, 70, 77, 99, 107, 108, 128, 139, 185, 203, 204, 205, 239, 258, 287, 288, 296, 433, 510, 541, 553, 561], "ζ = 1": [37, 42, 43, 57, 64, 99, 116, 124, 128, 148, 165, 195, 198, 207, 230, 272, 290, 297, 299, 426, 516, 521, 541, 578]}, "(0, 0, ζ)": {"ζ = 0": [0, 0, 0, 75, 85, 93, 97, 120, 122, 142, 178, 184, 199, 211, 246, 266, 267, 289, 300, 440, 503, 518, 518, 541], "ζ = 1/4*": [17, 17, 35, 73, 74, 82, 108, 116, 130, 143, 174, 187, 199, 211, 243, 267, 271, 290, 298, 437, 507, 509, 535, 541], "ζ = 1/2*": [30, 32, 55, 65, 68, 71, 115, 116, 135, 145, 170, 191, 199, 209, 238, 270, 282, 293, 295, 432, 510, 513, 541, 555], "ζ = 3/4*": [39, 41, 41, 61, 65, 89, 118, 118, 133, 147, 166, 194, 198, 208, 232, 272, 290, 296, 296, 428, 514, 519, 541, 571], "ζ = 1": [37, 42, 43, 57, 64, 99, 116, 124, 128, 148, 165, 195, 198, 207, 230, 272, 290, 297, 299, 426, 516, 521, 541, 578]}}, "density_of_states": {"bin_width_cm-1": 40, "percent_of_modes": [3, 15, 14, 9, 7, 8, 13, 8, 1, 1, 3, 3, 6, 5, 3, 1]}, "mean_frequency_cm-1": 241, "mean_frequency_by_element_cm-1": {"Ag": 87, "Cr": 337, "F": 283}, "debye_temperature_of_the_mean_frequency_K": 462, "widest_gap_cm-1": 0, "zero_point_energy_meV_per_atom": 44.8, "vibrational_free_energy_meV_per_atom": {"50 K": 44, "100 K": 40, "200 K": 23, "298 K": -3, "600 K": -124, "1000 K": -342}, "vibrational_entropy_J_per_K_mol_atoms": {"50 K": 4.1, "100 K": 10.7, "200 K": 21.7, "298 K": 29.8, "600 K": 45.9, "1000 K": 58.3}, "isochoric_heat_capacity_J_per_K_mol_atoms": {"50 K": 6.6, "100 K": 12.6, "200 K": 18.9, "298 K": 21.6, "600 K": 24.0, "1000 K": 24.6}, "isochoric_specific_heat_at_298_K_J_per_g_K": 0.477, "mean_on_site_force_constant_N_per_m": {"Ag": 60, "Cr": 439, "F": 116}, "rms_displacement_along_one_axis_at_298_K_Å": null, "rms_displacement_along_one_axis_at_0_K_Å": null, "rms_displacement_by_axis_at_298_K_Å": null}, "structure": {"cell": {"a": 3.854, "b": 5.616, "c": 10.031}, "sites": [["Ag", "4i", 0, 0, 0.3532], ["Cr", "2a", 0, 0, 0], ["F", "2b", 0, 0.5, 0.5], ["F", "8l", 0, 0.2393, 0.1342]], "relaxed_in": "r²SCAN+U (U = 1 eV on Cr)", "starting_structure": "a calculated one from the Alexandria database"}, "ground_state": {"method": "r²SCAN+U", "program": "dft", "energy_above_hull_meV_per_atom": 0, "magnetic_order": "antiferromagnetic"}, "notes_on_the_results": {"notes": ["No Born charges could be had, so the LO–TO splitting is left out near Γ, and the top of each band of modes may be too low. So may the highest frequency, and any gap between the bands may be too wide or not be real.", "The zone's boundary is listed only where a wave doubles the cell. The softest mode there has 51% of its kinetic energy on Ag and 49% on F. F moves furthest.", "The spectrum has no gap wider than 6 cm⁻¹.", "Every element moves unusually far, at least in one direction, so the interpolation may have made a sound branch too soft. So the displacements are unsettled and may be far off, and the sums at 50 to 200 K are less sure than the rest.", "The forces are those of its calculated antiferromagnetic order at 0 K.", "The remaining notes are on the crystal's structure and ground state.", "The crystal's relaxation began in space group C2/c with 16 atoms in the primitive cell, and ended within 0.03 Å of the higher symmetry of space group Immm."]}, "run_times": {"this_property": ["r²SCAN+U single point, 72 runs (spin-polarised): from 18 s (16 atoms, 96 k-points) to 68 s (32 atoms, 48 k-points) on 16 vCPUs (AMD EPYC), summing to 50 min.", "PBEsol+U single point (16 atoms, 48 k-points, spin-polarised): 17 s on 4 vCPUs (AMD EPYC).", "PBEsol+U relaxation, 2 runs (16 atoms, spin-polarised): 23 s (200 k-points, 2 steps) and 25 s (48 k-points, 13 steps) on 16 vCPUs (AMD EPYC).", "PBEsol+U single point with band energies, 2 runs (16 atoms, 200 k-points, spin-polarised): 19 s (bands at 23 k-points) and 29 s (bands at 154 k-points) on 16 vCPUs (AMD EPYC).", "PBEsol+U DFPT permittivity and Born charges with their ground state (16 atoms, 108 k-points, further k-points of its own for the field's response, spin-polarised): 2.3 min on 16 vCPUs (AMD EPYC).", "phonopy, phonon spectrum and thermal properties from given force constants (8 atoms): 2 s on 4 vCPUs (AMD EPYC).", "phonopy, phonon density of states from given force constants (8 atoms): 2 s on 4 vCPUs (AMD EPYC).", "phonopy, phonon dispersion from given force constants (8 atoms): 1 s on 4 vCPUs (AMD EPYC).", "Together these used 15 vCPU-hours."]}}